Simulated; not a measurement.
{"formula": "La3B2N4", "space_group": "Immm", "property": "surface energy and work function", "of": {"face": "(0 0 1)", "termination": "La, with 2 N at 0.92 Å beneath it as cut"}, "method": {"name": "r²SCAN on a slab", "program": "dft", "known_error": "In our r²SCAN tests, work functions were 0.2 eV too low on average and up to 0.7 (37 faces of 16 crystals), and five elements' mean surface energies within 21% of measurement; compounds' are untested."}, "notes": ["Those differ slightly, which adds to the error of any difference between the runs, and can by itself fail a check.", "The surface stress is rough: in our test on one face of a metal, it went from 0.8 to 1.9 N/m with the mesh and the thickness.", "The cut breaks 34.3 La–La (3.76 to 3.84 Å) and 17.2 La–N (2.55 Å) bonds per nm², for the two new faces together.", "The slab is bare and stoichiometric. A learned potential (PET-OMat) chose its cut and starting positions, from which r²SCAN relaxed it. A reconstruction may have been missed, and no other thickness was tried."], "structure": {"cell": {"a": 3.632, "b": 6.418, "c": 11.003}, "sites": [["La", "2a", 0, 0, 0], ["La", "4j", 0.5, 0, 0.2993], ["B", "4h", 0, 0.1417, 0.5], ["N", "8l", 0, 0.2542, 0.3829]], "relaxed_in": "r²SCAN", "starting_structure": "a calculated one from the Materials Project", "slab": {"atoms": 27, "thickness_A": 16.5, "surface_cell": {"a": 3.63, "b": 6.42, "gamma": 90.0}}}, "values": {"surface_energy_J_per_m2": 1.31, "work_function_eV": 1.89, "tensile_surface_stress_averaged_over_directions_N_per_m": 1.0, "outer_atoms_move_out_from_slab_middle_A": {"La": -0.22}}, "ground_state": {"method": "r²SCAN", "program": "dft", "energy_above_hull_meV_per_atom": 0, "magnetic_order": "none"}, "run_times": {"this_property": ["The learned potential PET-OMat, first guess at the structure, which DFT may not use (9 atoms): 8 s on 4 vCPUs (Intel Xeon).", "The learned potential PET-OMat, screening and relaxations of candidate slabs, 4 runs (at most 112 atoms): from 45 s (1 face) to 3.8 min (14 faces) on 16 vCPUs, summing to 6.7 min.", "r²SCAN relaxation in a fixed cell, 4 runs (cell with vacuum): from 44 s (27 atoms, 60 k-points, 4 steps) to 79 s (27 atoms, 60 k-points, 6 steps) on 16 vCPUs (AMD EPYC), summing to 4.2 min.", "r²SCAN single point, 4 runs: from 19 s (9 atoms, 1,620 k-points) to 98 s (27 atoms, 135 k-points, cell with vacuum) on 16 vCPUs, summing to 3.5 min.", "r²SCAN single point, 2 runs: 87 s (9 atoms, 1,620 k-points) and 1.8 min (18 atoms, 864 k-points) on 4 vCPUs.", "r²SCAN single point, 2 runs (cell with vacuum): 38 s (27 atoms, 135 k-points) and 4.5 min (54 atoms, 72 k-points) on 16 vCPUs (AMD EPYC).", "Together these used 5.4 vCPU-hours.", "These runs were for 4 cuts of its faces together."]}}